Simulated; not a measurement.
{"formula": "TiRhSn", "space_group": "Cm", "property": "large polarons", "method": {"name": "r²SCAN, by Fröhlich's model and Feynman's solution of it, from the band masses, the Born charges and the vibrations at Γ", "program": "dft", "known_error": "In our tests on six simple semiconductors and halides, the electrons' coupling lay within 20% of the value that follows from measurements in five (listed by Devreese, arXiv:cond-mat/0004497) and was half of it in CuCl (whose measured phonon we took from memory), and holes, edges of d or f bands and compounds of Pb, Bi or Po weren't tested."}, "notes": ["Spin–orbit coupling is left out. Where an edge is made of the levels of Sn, other than s levels, it can change that carrier's mass severalfold, and the other values change with the mass.", "Masses are in electron masses, at the polar phonons' energy from each band edge, and α is the Fröhlich coupling. The model leaves out short-range forces, which can trap a carrier whatever its α.", "Here k is in the reciprocal vectors of the cell that is given.", "The remaining notes are on the crystal's structure and ground state.", "In an intermetallic compound, boride, carbide or silicide of a transition metal, the gap in r²SCAN can be too wide as well as too narrow."], "caution": "Some of these results are doubtful; see the notes after them.", "structure": {"cell": {"a": 7.623, "b": 4.558, "c": 7.379, "beta": 120.02}, "sites": [["Ti", "2a", 0, 0, 0], ["Ti", "2a", 0.0903, 0, 0.5103], ["Rh", "2a", 0.2863, 0, 0.9127], ["Rh", "2a", 0.3385, 0, 0.3526], ["Sn", "2a", 0.5549, 0, 0.7695], ["Sn", "2a", 0.6439, 0, 0.2819]], "relaxed_in": "r²SCAN", "starting_structure": "a calculated one from the Alexandria database"}, "values": {"electron_frohlich_coupling": null, "electron_polaron_binding_meV": null, "electron_polaron_mass_m_e": null, "hole_frohlich_coupling": 0.305, "hole_polaron_binding_meV": 9.1, "hole_polaron_mass_m_e": 1.4, "mean_longitudinal_polar_phonon_meV": 30}, "ground_state": {"method": "r²SCAN", "program": "dft", "energy_above_hull_meV_per_atom": 9, "magnetic_order": "none"}, "notes_on_the_results": {"notes": ["ε∞ is 25.06 and ε₀ is 36.2, and 1/ε∞ − 1/ε₀, as a mean over directions, is 0.0123. The longitudinal polar modes that screen most lie between 21 and 34 meV.", "Electrons, at a point near k = (0.99, 0.36, −0.51): the conductivity mass is 2.4, and α uses ⟨√m⟩² = 2.6. Summed over the polar modes, α is 0.43, and with a mean phonon of 30 meV the length √(ħ/2mω) is 7.1 Å. The polaron is bound by 12.7 meV, and its mass is 2.5. By direction and band, the masses run from about 1.9 to 6.2 or more, so one mass stands for them only roughly. None of these numbers for the electrons counts as a value, since in r²SCAN another valley at a point near k = (0.02, 0.66, −0.06), or a flat stretch of the band, lies within 0.05 eV of their edge, and the model leaves that out.", "Holes, at the zone-boundary point k = (0, 0, 0.5): the conductivity mass is 1.3, and α uses ⟨√m⟩² = 1.3. Summed over the polar modes, α is 0.30, and with a mean phonon of 30 meV the length √(ħ/2mω) is 9.9 Å. The polaron is bound by 9.1 meV, and its mass is 1.4.", "With so narrow a calculated gap, ε∞ and a light band's mass can be far off, and the polarons' values with them.", "The remaining notes are on the crystal's structure and ground state.", "Learned potentials relaxed some other structures of this formula and put them higher, and DFT didn't calculate them, so one may still be lower."]}, "run_times": {"this_property": ["r²SCAN DFPT Γ-point phonons, permittivity and Born charges with their ground state (6 atoms, 375 k-points, further k-points of its own for the field's response): 78 s on 16 vCPUs (AMD EPYC).", "r²SCAN single point with band energies (6 atoms, 196 k-points, bands at 393 k-points): 12 s on 16 vCPUs (AMD EPYC).", "r²SCAN single point with band energies, 4 runs (6 atoms, 196 k-points): from 14 s to 15 s (both of those: bands at 50 k-points) on 4 vCPUs (AMD EPYC), summing to 59 s.", "Together these used 28 vCPU-minutes."]}}